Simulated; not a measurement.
{"formula": "C10H10Cl2N2", "space_group": "C2/c", "property": "electric field gradients and quadrupole couplings", "method": {"name": "r²SCAN+rVV10", "program": "dft", "known_error": "In our tests on 74 crystals, 83 quadrupole couplings of various elements lay typically 10% from the measured ones, and within 25% four times in five, though small ones can be far off."}, "notes": ["The gradients are for atoms at rest. Vzz is the tensor's principal value of largest size. A coupling is the size of eQVzz/h, for the isotope's tabulated quadrupole moment Q (Stone, IAEA, INDC(NDS)-0833, 2021). A site's number counts its element's sites in the structure's order.", "Our tests had no ²H, and no ¹⁴N in a molecule. Where water or a CH₃, NH₃ or NH₄ group turns, a measured coupling is an average, and can be far smaller.", "The remaining notes are on the crystal's structure and ground state.", "In a crystal of molecules, the gap in r²SCAN+rVV10 was typically 35 to 45% narrower than by G₀W₀ in our tests."], "caution": "Some of these results are doubtful; see the notes after them.", "structure": {"cell": {"a": 12.609, "b": 12.094, "c": 6.89, "beta": 113.16}, "sites": [["C", "4e", 0, 0.0773, 0.25], ["C", "4e", 0, 0.1992, 0.25], ["C", "8f", 0.0875, 0.3719, 0.228], ["C", "8f", 0.0904, 0.2581, 0.2288], ["C", "8f", 0.1008, 0.0961, 0.802], ["C", "8f", 0.1031, 0.0178, 0.3037], ["H", "4e", 0, 0.5105, 0.25], ["H", "4e", 0, 0.765, 0.25], ["H", "8f", 0.1522, 0.4244, 0.2093], ["H", "8f", 0.1626, 0.2174, 0.2102], ["H", "8f", 0.1764, 0.1482, 0.8457], ["H", "8f", 0.1858, 0.0588, 0.3466], ["N", "4e", 0, 0.4249, 0.25], ["N", "4e", 0, 0.8508, 0.25], ["Cl", "8f", 0.1524, 0.3625, 0.7772]], "relaxed_in": "r²SCAN+rVV10", "starting_structure": "a measured one from the Crystallography Open Database"}, "values": {"sites": {"C1": {"Vzz_1e21_V_per_m2": 3.67, "asymmetry": 0.24}, "C2": {"Vzz_1e21_V_per_m2": 3.34, "asymmetry": 0.39}, "C3": {"Vzz_1e21_V_per_m2": -3.56, "asymmetry": 0.87}, "C4": {"Vzz_1e21_V_per_m2": 3.2, "asymmetry": 0.29}, "C5": {"Vzz_1e21_V_per_m2": -3.78, "asymmetry": 0.8}, "C6": {"Vzz_1e21_V_per_m2": 3.19, "asymmetry": 0.26}, "H1": {"Vzz_1e21_V_per_m2": 2.75, "asymmetry": 0.09, "isotope": "2H", "quadrupole_coupling_size_MHz": 0.19, "highest_NQR_line_MHz": 0.147}, "H2": {"Vzz_1e21_V_per_m2": 2.66, "asymmetry": 0.08, "isotope": "2H", "quadrupole_coupling_size_MHz": 0.184, "highest_NQR_line_MHz": 0.142}, "H3": {"Vzz_1e21_V_per_m2": 2.79, "asymmetry": 0.07, "isotope": "2H", "quadrupole_coupling_size_MHz": 0.193, "highest_NQR_line_MHz": 0.148}, "H4": {"Vzz_1e21_V_per_m2": 2.59, "asymmetry": 0.08, "isotope": "2H", "quadrupole_coupling_size_MHz": 0.179, "highest_NQR_line_MHz": 0.138}, "H5": {"Vzz_1e21_V_per_m2": 2.68, "asymmetry": 0.08, "isotope": "2H", "quadrupole_coupling_size_MHz": 0.185, "highest_NQR_line_MHz": 0.143}, "H6": {"Vzz_1e21_V_per_m2": 2.68, "asymmetry": 0.08, "isotope": "2H", "quadrupole_coupling_size_MHz": 0.185, "highest_NQR_line_MHz": 0.142}, "N1": {"Vzz_1e21_V_per_m2": 1.64, "asymmetry": 0.11, "isotope": "14N", "quadrupole_coupling_size_MHz": 0.812, "highest_NQR_line_MHz": 0.632}, "N2": {"Vzz_1e21_V_per_m2": 1.61, "asymmetry": 0.37, "isotope": "14N", "quadrupole_coupling_size_MHz": 0.796, "highest_NQR_line_MHz": 0.671}, "Cl": {"Vzz_1e21_V_per_m2": 0.88, "asymmetry": 0.86, "Vzz_axis": "at 24° to the line to its nearest atom, an H", "isotope": "35Cl", "quadrupole_coupling_size_MHz": 1.73, "highest_NQR_line_MHz": 0.967}}}, "ground_state": {"method": "r²SCAN+rVV10", "program": "dft", "energy_above_hull_meV_per_atom": 222, "magnetic_order": "none"}, "notes_on_the_results": {"notes": ["By Löwdin's projections, Cl's p orbital along the axis of Vzz holds 1.90 electrons, and the two across it 1.92 each on average. These counts move charge from anions to cations, so they compare only between sites with like neighbours, and to about 0.03 electron. In our tests an imbalance of under 0.2 electron followed the gradient poorly.", "Where the asymmetry is near 1, Vzz's sign and axis say little."]}, "run_times": {"this_property": ["r²SCAN+rVV10 single point with electric field gradients (48 atoms, 90 k-points): 16 s on 16 vCPUs (Intel Xeon).", "r²SCAN+rVV10 single point (48 atoms, 90 k-points): 31 s on 16 vCPUs (Intel Xeon).", "Together these used 13 vCPU-minutes."]}}